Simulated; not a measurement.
{"material": "amorphous SiO₂/largely crystalline HfO₂ with an oxide layer of 50% Ca and 50% Pr", "family": "dipole layers between amorphous silica and largely crystalline hafnia", "design": {"dopant": "Pr", "codopant": "Ca", "share": 50}, "added_cations_1e14_per_cm2": {"Ca": 3.63, "Pr": 3.63}, "method": "Learned potentials made this structure. NEP89 quenched the two films, and PET-MAD relaxed them, and then, with every mass set to 25 u, melted the middle of the stack at 5000 K, held it at 3200 K for 4.5 ps, cooled it to 1400 K in 9 ps and then to 100 K, and relaxed it. r²SCAN in our DFT code at 500 eV (PAW, Γ point, dipole correction) then relaxed it for up to 12 steps, towards 0.12 eV/Å. Atoms tagged 0 stayed where the potentials put them, and those tagged 2 moved as one body. The undoped stacks' and crystalline oxides' values were calculated beforehand in our DFT code, with the same PAW files. A threshold shift is the vacuum step of a blank, which is the same stack with a layer of HfO₂, less this stack's. The learned potential is poor for open 4f shells, so it melted La in place of Pr, and only the DFT relaxation tells the two apart. There Pr is trivalent, with its 4f electrons held in the core, so their levels are left out of the gap.", "check_against_measurements": "This method missed its check: for six elements, differences between mean shifts were 0.32 V off, where 0.25 was allowed and predicting no change gives 0.44. That supports a large change's direction, and not its size. The other quantities are unchecked. No measured shift was compared for Ca. No measured shift was compared for Pr.", "limits": "There is no silicon channel, gate metal or fixed charge, and the layer was put at the interface by hand. The potentials have no explicit long-range electrostatics. PET-MAD's energies favour large dipoles more than r²SCAN's do, so it probably exaggerates differences between layers. The slab's free faces can set its gap. The melt's height is fixed by an assumed volume for each oxide, which the added thickness mostly repeats.", "note": "This is one small glass. Its step scatters from glass to glass by 0.6 to 1.2 V, depending on the layer, so only the mean of many is a prediction. A state's shares are as our DFT code divides it among the atoms, and another division would give other shares.", "caution": "Some of these results are doubtful; see the notes after them.", "zero_of_the_shifts": "The blank only adds HfO₂ to HfO₂, which should shift nothing, yet its vacuum step lies 0.26 ± 0.05 V from that of the stack with no layer, for an unknown cause. So the zero of these shifts is unsure by about that much, and those from the blank were mostly more negative than the measured ones.", "threshold_shift_of_all_cells_V": {"mean": -0.807, "standard_error": 0.086, "cells": 125, "mean_from_the_stack_with_no_layer": -0.549}, "r2SCAN": {"vacuum_step_hafnia_less_silica_eV": 0.623, "slab_gap_eV": 2.981, "highest_filled_state_shares": {"O": 0.94, "Si": 0.0, "Hf": 0.03, "Pr": 0.01, "Ca": 0.01}, "lowest_empty_state_shares": {"O": 0.62, "Si": 0.36, "Hf": 0.0, "Pr": 0.0, "Ca": 0.01}, "threshold_shift_V": -2.241, "largest_force_left_eV_per_angstrom": 0.094, "dopants": {"Ca": {"effective_coordination_number": 5.01, "oxygen_bond_angstrom": 2.38, "share_of_its_oxygens_on_Si": 0.76, "share_of_its_oxygens_on_Hf": 0.33}, "Pr": {"effective_coordination_number": 5.86, "oxygen_bond_angstrom": 2.44, "share_of_its_oxygens_on_Si": 0.7, "share_of_its_oxygens_on_Hf": 0.48}}, "Si_O_Si_bridges": 38, "oxygens_on_one_Si": 19, "O_O_bonds": 0}, "structure_from_the_learned_potentials": {"cell_angstrom": [10.5, 10.5, 29.0], "elements": "O O O O O O Si Si O Si Si O Si Si O O O Si O O O O O Si O Si O O O O O O Si O O Si Si Si O Si O O O O Si O O O Si O O Si Si Si O Si O O O Si O Si O O O Si O O O Si O O O Hf O Hf O O Hf O O O O O Hf Hf O O O O O O Hf O Hf O O O O Hf O O O O O O Hf Hf Hf Hf O O Hf O O O Hf Hf O O O Hf O O O Hf Hf Hf O Hf O O O Hf Hf O O Hf O O O O O Hf O Pr O O O Pr O Ca O Pr Ca O O Pr Ca O Ca O", "tags": "010010110101110000001111100001100101110110010101000011100010001111111111211221122212122212112112111122211112121122222122212122222121121112112111111111111111111111", "positions_angstrom": [[6.141, 8.973, 7.327], [9.828, 2.302, 12.655], [9.391, 1.949, 9.087], [10.166, 5.298, 6.281], [0.931, 7.666, 9.863], [6.963, 2.756, 8.439], [8.325, 3.194, 9.235], [9.14, 6.226, 16.795], [1.742, 6.793, 5.509], [4.641, 8.77, 10.492], [8.683, 5.002, 6.887], [8.73, 0.46, 11.141], [8.366, 6.26, 11.431], [3.689, 9.509, 15.157], [5.403, 3.307, 6.481], [3.148, 7.397, 7.685], [1.824, 9.548, 8.01], [3.17, 6.574, 6.281], [3.683, 3.306, 8.459], [4.172, 9.455, 9.076], [5.651, 5.326, 14.842], [4.432, 3.06, 14.056], [8.435, 7.869, 11.662], [3.022, 3.981, 9.842], [2.985, 2.992, 11.037], [0.199, 6.823, 6.031], [8.494, 9.266, 6.603], [4.538, 7.1, 5.552], [6.724, 8.22, 5.031], [5.218, 9.919, 11.408], [8.725, 3.28, 18.545], [7.877, 6.436, 6.665], [0.592, 8.653, 8.597], [1.308, 0.484, 11.894], [10.077, 9.801, 9.08], [9.024, 0.43, 9.528], [0.842, 6.06, 10.349], [4.246, 4.598, 14.545], [7.638, 0.006, 8.841], [3.318, 6.279, 11.882], [3.663, 5.604, 13.269], [3.407, 5.007, 6.532], [8.854, 4.558, 8.46], [1.709, 4.942, 9.492], [5.357, 8.448, 5.97], [1.702, 6.146, 11.731], [4.016, 9.436, 6.312], [8.29, 5.869, 18.184], [8.147, 7.855, 5.821], [7.968, 3.675, 6.201], [6.979, 1.038, 6.494], [7.304, 10.127, 7.314], [0.624, 9.462, 14.815], [5.645, 5.992, 9.82], [7.078, 5.663, 10.458], [4.506, 4.257, 7.448], [0.11, 7.644, 7.433], [5.345, 5.358, 8.361], [3.636, 7.827, 11.478], [3.329, 9.028, 7.76], [9.567, 7.525, 5.053], [6.842, 2.643, 6.829], [8.034, 3.086, 10.838], [0.518, 7.968, 14.265], [4.812, 10.269, 14.242], [8.41, 1.93, 11.953], [5.595, 7.58, 9.918], [1.542, 1.949, 14.083], [4.14, 5.39, 10.577], [0.511, 1.238, 13.079], [9.793, 5.807, 10.629], [7.288, 1.578, 13.02], [10.375, 3.615, 23.967], [3.5, 9.406, 18.616], [1.796, 5.438, 18.26], [10.373, 10.305, 22.441], [5.124, 9.187, 22.154], [6.838, 7.924, 20.109], [5.194, 6.736, 19.832], [5.123, 6.465, 21.955], [5.124, 3.935, 22.145], [6.871, 3.616, 23.964], [3.325, 2.658, 20.047], [8.623, 9.19, 22.148], [5.113, 1.57, 19.917], [6.873, 5.054, 22.435], [10.376, 6.421, 23.906], [10.371, 1.172, 23.918], [6.886, 5.377, 20.268], [1.622, 9.185, 22.15], [10.383, 5.341, 20.189], [3.424, 5.296, 20.262], [1.622, 7.713, 23.538], [3.39, 0.084, 20.319], [3.431, 4.101, 18.567], [8.624, 3.94, 22.152], [5.132, 8.141, 18.256], [6.646, 9.473, 16.506], [6.794, 2.69, 19.991], [6.89, 9.47, 18.569], [5.131, 1.214, 21.957], [8.623, 6.468, 21.952], [3.37, 8.861, 23.969], [6.886, 0.148, 20.366], [3.432, 7.882, 20.109], [10.223, 7.396, 17.028], [6.816, 4.04, 18.433], [1.623, 2.466, 23.543], [8.606, 6.946, 19.909], [5.123, 7.714, 23.541], [10.093, 4.887, 16.589], [1.711, 0.133, 18.37], [10.376, 5.052, 22.435], [3.374, 6.418, 23.91], [1.628, 6.462, 21.952], [10.372, 8.862, 23.965], [3.373, 10.299, 22.44], [0.1, 9.17, 18.319], [6.873, 6.422, 23.909], [6.874, 8.863, 23.967], [8.624, 1.22, 21.957], [1.611, 1.454, 19.864], [1.625, 3.933, 22.148], [8.023, 0.672, 18.121], [3.375, 3.613, 23.965], [3.374, 5.051, 22.435], [8.622, 7.718, 23.537], [5.125, 2.468, 23.539], [3.376, 1.171, 23.91], [8.595, 1.562, 19.791], [1.619, 1.213, 21.96], [0.068, 7.843, 19.951], [4.999, 2.833, 18.156], [6.874, 10.305, 22.442], [0.034, 4.088, 18.593], [10.286, 0.072, 20.09], [2.212, 9.898, 14.485], [8.624, 2.467, 23.544], [5.161, 0.239, 18.452], [10.497, 2.607, 20.049], [6.878, 1.173, 23.917], [1.682, 2.869, 18.078], [5.131, 5.414, 18.231], [1.755, 6.762, 19.831], [7.001, 3.287, 16.544], [7.696, 4.319, 14.601], [10.212, 10.42, 13.792], [3.619, 10.343, 16.561], [1.931, 8.103, 18.084], [3.532, 1.376, 12.682], [8.674, 8.578, 18.594], [0.082, 8.773, 12.041], [0.308, 9.939, 16.312], [1.777, 6.569, 16.035], [1.807, 1.323, 16.337], [3.228, 4.727, 15.819], [8.276, 5.404, 12.752], [5.962, 1.116, 16.306], [6.955, 9.784, 12.719], [8.023, 6.406, 15.671], [5.853, 7.206, 16.211], [3.768, 7.925, 15.41]]}, "structure_after_r2SCAN": {"cell_angstrom": [10.5, 10.5, 29.0], "elements": "O O O O O O Si Si O Si Si O Si Si O O O Si O O O O O Si O Si O O O O O O Si O O Si Si Si O Si O O O O Si O O O Si O O Si Si Si O Si O O O Si O Si O O O Si O O O Si O O O Hf O Hf O O Hf O O O O O Hf Hf O O O O O O Hf O Hf O O O O Hf O O O O O O Hf Hf Hf Hf O O Hf O O O Hf Hf O O O Hf O O O Hf Hf Hf O Hf O O O Hf Hf O O Hf O O O O O Hf O Pr O O O Pr O Ca O Pr Ca O O Pr Ca O Ca O", "tags": "010010110101110000001111100001100101110110010101000011100010001111111111211221122212122212112112111122211112121122222122212122222121121112112111111111111111111111", "positions_angstrom": [[6.141, 8.973, 7.327], [9.953, 2.415, 12.482], [9.391, 1.949, 9.087], [10.166, 5.298, 6.281], [1.062, 7.727, 9.855], [6.963, 2.756, 8.439], [8.324, 3.195, 9.237], [9.631, 6.512, 16.448], [1.742, 6.793, 5.509], [4.729, 8.795, 10.472], [8.683, 5.002, 6.887], [8.762, 0.487, 11.146], [8.498, 6.317, 11.246], [4.064, 9.695, 14.872], [5.403, 3.307, 6.481], [3.148, 7.397, 7.685], [1.824, 9.548, 8.01], [3.17, 6.574, 6.281], [3.683, 3.306, 8.459], [4.172, 9.455, 9.076], [6.078, 5.34, 14.553], [4.625, 3.044, 14.081], [8.555, 7.915, 11.488], [3.102, 4.041, 9.834], [3.07, 3.113, 11.061], [0.199, 6.823, 6.031], [8.494, 9.266, 6.603], [4.538, 7.1, 5.552], [6.724, 8.22, 5.031], [5.339, 9.972, 11.321], [9.204, 3.463, 18.129], [7.877, 6.436, 6.665], [0.592, 8.653, 8.597], [1.47, 0.653, 11.614], [10.077, 9.801, 9.08], [9.024, 0.434, 9.534], [0.99, 6.113, 10.316], [4.65, 4.622, 14.481], [7.638, 0.006, 8.841], [3.464, 6.293, 11.902], [3.809, 5.618, 13.299], [3.407, 5.007, 6.532], [8.854, 4.558, 8.46], [1.843, 5.027, 9.417], [5.357, 8.448, 5.97], [1.853, 6.134, 11.694], [4.016, 9.436, 6.312], [8.921, 6.04, 17.867], [8.147, 7.855, 5.821], [7.968, 3.675, 6.201], [6.979, 1.038, 6.494], [7.304, 10.127, 7.314], [1.03, 9.656, 14.524], [5.719, 6.032, 9.784], [7.197, 5.721, 10.304], [4.506, 4.257, 7.448], [0.11, 7.644, 7.433], [5.345, 5.358, 8.361], [3.788, 7.84, 11.502], [3.329, 9.028, 7.76], [9.567, 7.525, 5.053], [6.842, 2.643, 6.829], [7.995, 3.076, 10.822], [0.937, 8.153, 13.987], [5.172, 10.462, 13.965], [8.484, 1.977, 11.947], [5.66, 7.617, 9.84], [1.723, 2.115, 13.816], [4.27, 5.423, 10.588], [0.7, 1.389, 12.816], [9.932, 5.869, 10.452], [7.467, 1.633, 13.111], [10.871, 3.889, 23.585], [3.971, 9.664, 18.277], [2.188, 5.7, 17.903], [10.87, 10.58, 22.059], [5.62, 9.461, 21.772], [7.319, 8.182, 19.702], [5.68, 6.996, 19.458], [5.619, 6.739, 21.573], [5.62, 4.21, 21.763], [7.368, 3.89, 23.582], [3.794, 2.943, 19.634], [9.12, 9.465, 21.767], [5.575, 1.822, 19.532], [7.37, 5.328, 22.053], [10.872, 6.696, 23.525], [10.868, 1.446, 23.536], [7.385, 5.635, 19.88], [2.119, 9.46, 21.768], [10.861, 5.613, 19.855], [3.92, 5.583, 19.829], [2.119, 7.987, 23.156], [3.897, 0.379, 19.945], [3.902, 4.384, 18.107], [9.121, 4.215, 21.77], [5.584, 8.391, 17.88], [7.072, 9.663, 16.054], [7.274, 2.932, 19.632], [7.368, 9.71, 18.134], [5.627, 1.489, 21.575], [9.12, 6.742, 21.57], [3.867, 9.136, 23.587], [7.381, 0.396, 19.96], [3.913, 8.169, 19.764], [10.739, 7.638, 16.678], [7.288, 4.249, 18.1], [2.12, 2.741, 23.161], [9.094, 7.212, 19.552], [5.619, 7.989, 23.159], [10.5, 5.151, 16.054], [2.181, 0.398, 18.05], [10.872, 5.326, 22.053], [3.87, 6.693, 23.528], [2.124, 6.737, 21.57], [10.868, 9.137, 23.584], [3.87, 10.574, 22.058], [0.571, 9.437, 18.002], [7.369, 6.696, 23.528], [7.37, 9.138, 23.585], [9.121, 1.494, 21.576], [2.1, 1.767, 19.501], [2.122, 4.208, 21.766], [8.519, 0.883, 17.71], [3.871, 3.887, 23.584], [3.871, 5.326, 22.054], [9.119, 7.992, 23.155], [5.621, 2.742, 23.158], [3.872, 1.445, 23.528], [9.065, 1.773, 19.401], [2.116, 1.488, 21.578], [0.557, 8.116, 19.595], [5.47, 3.093, 17.795], [7.37, 10.58, 22.06], [0.455, 4.354, 18.28], [10.736, 0.341, 19.708], [2.616, 10.107, 14.122], [9.12, 2.742, 23.162], [5.64, 0.496, 18.048], [10.964, 2.9, 19.712], [7.374, 1.447, 23.536], [2.101, 3.14, 17.715], [5.679, 5.688, 17.835], [2.249, 7.031, 19.469], [7.447, 3.42, 16.226], [8.38, 4.552, 14.534], [10.494, 10.547, 13.566], [3.998, 10.568, 16.232], [2.425, 8.353, 17.708], [3.707, 1.435, 12.553], [9.15, 8.797, 18.185], [0.128, 8.893, 11.894], [0.779, 10.178, 16.005], [2.227, 6.766, 15.742], [2.205, 1.585, 16.043], [3.747, 4.855, 15.84], [8.478, 5.398, 12.504], [6.334, 1.374, 15.893], [7.025, 9.841, 12.792], [8.425, 6.709, 15.414], [6.231, 7.339, 15.917], [4.156, 8.113, 15.084]]}, "notes_on_the_results": {"known_limit": "Where our DFT code holds a lanthanide's 4f shell in the core, it uses pslibrary's PAW files with an added f projector. That projector was set by agreement with VASP, so a repeat in VASP isn't wholly independent. "}, "run_times": ["melt and quench of 2 cells with the learned potential PET-MAD, 64 runs (162 atoms): 2,072 to 5,404 s each on 4 vCPUs (AMD EPYC, Intel Xeon).", "r²SCAN relaxation in our DFT code, 126 runs (162 atoms): 146 to 1,388 s each on 16 vCPUs (AMD EPYC, Intel Xeon).", "HSE06 single point in our DFT code, 4 runs (162 atoms): 453 to 1,267 s each on 16 vCPUs (AMD EPYC, Intel Xeon)."]}